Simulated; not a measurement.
{"title": "Cl• breaking the Si–Ge back bond of (*Ge)₂SiCl₂, from the Si side, on Si(100)-(2×1), with one Cl on each dimer atom (after 1 Cl₂)", "sort": "a radical's attack on a back bond", "process": "chemical etching, by neutral molecules or atoms in a vacuum, with no ions, light or solvent", "equation": "(*Ge)₂SiCl₂ + Cl(g) → (*Ge)SiCl₃ + *Ge•", "notation": "A star marks an atom that is bound to the rest of the solid, a dot a dangling bond, and (g) one molecule or atom in the gas.", "surface": "Si(100)-(2×1), with one Cl on each dimer atom. Ge took the place of two of the Si atoms that bind the reacting atom to the solid. The surface had already been through (*Ge)₂(*SiCl)SiCl + Cl₂(g) → (*Ge)₂SiCl₂ + *SiCl₂. Each earlier step gave the lowest such product that a search found, whatever its barrier.", "molecules": ["Cl, chlorine atom"], "series": [{"series": "A radical breaks one of a surface atom's bonds (the etchant: Cl; the surface: Si(100)-(2×1), with one Cl on each dimer atom; the site: 1; the atom's end groups: Cl₂; the atom's bonds to the solid: 2; the atom that the radical attacks: the reacting one; the earlier steps: 1 × Cl₂; the kind of bond: one to the solid)", "what_changes": "the atom's replaced neighbours, and where an atom has unlike bonds the one that breaks", "here": "2 Ge, bond to *Ge (a back bond)"}, {"series": "A radical breaks one of a surface atom's bonds (the etchant: Cl; the surface: Si(100)-(2×1), with one Cl on each dimer atom; the site: 1; the atom's end groups at first: Cl; the atom that the radical attacks: the reacting one; the atom's replaced neighbours: 2 Ge; the kind of bond: one to the solid; the earlier steps' gas: Cl₂)", "what_changes": "the number of earlier steps on that atom, and where an atom has unlike bonds the one that breaks", "here": "1, (*Ge)₂SiCl₂, bond to *Ge (a back bond)"}, {"series": "A radical breaks one of a surface atom's bonds (the etchant: X; the surface: Si(100)-(2×1), with one X on each dimer atom; the site: 1; the bond: to *Ge (a back bond); the atom's end groups: X₂; the atom's bonds to the solid: 2; the atom that the radical attacks: the reacting one; the earlier steps: 1 × X₂; the atom's replaced neighbours: 2 Ge)", "what_changes": "the halogen X", "here": "Cl"}], "method": {"slab": "The slab was cut from the bulk crystal, with 7 atomic layers and an H-capped back. The lowest 2 layers and their H are held. For this record DFT relaxed all but the 32 held atoms of the slab's 82 (Ge₂Si₅₄H₁₆Cl₁₀), in a periodic cell of 10.87 by 10.87 Å at 90° (1.18 nm²) that is 27.5 Å high.", "dft": "Plane-wave PAW DFT, with a cutoff of 510 eV (around which the plane waves fade out), a 2×2 mesh of k-points shifted from Γ by 0.5 and 0.5 of a step, Gaussian smearing of 0.01 eV and a dipole correction. Each gas is one molecule in a box, at the same cutoff. Structures were converged on r²SCAN+rVV10's own forces, to 0.03 eV/Å unless a doubt says otherwise, by our optimiser, in which a learned potential only chooses the next point. Each energy is then a single point with a search for lower electronic states, magnetic ones included. The values in HSE06-D3(BJ), rev-vdW-DF2 and RPBE are such single points on r²SCAN+rVV10's structures, and not those methods' own minima or saddles. RPBE has no dispersion term, so can put a state that dispersion binds, as it does a large adsorbed molecule, far too high.", "search": "Paths were searched with the potential PET-MAD (PET-MAD-S 1.6, learned from r²SCAN without spin), with D3(BJ) added. From 2 choices of reacting atoms it relaxed 111 poses with the bonds half made, tried to climb from 7 of them to saddles, and drove the bonds from 10 other starts, and found 7 paths, repeats included. The lowest paths, if any, were then tried in DFT. Each saddle has a negative curvature in DFT, and was followed down on both sides. A lower path, or another reaction altogether, may exist. Any barrier between the gas and the path's start wasn't searched for in DFT. Beside those counts, a second search from 24 new starts, with another learned potential, offered DFT no further path. Paths that begin after some other reaction were refused. That was so for 6 of the first search's tries, so another reaction may come first. The lowest product was also sought by a second search, from new starts. Products with no other broken bond were also sought from every side of the bond. DFT's best path from those searches strayed from the named mechanism, with its top at -0.91 eV from the reactants apart in r²SCAN+rVV10. In a further try DFT led the etchant to the bond along 5 open lines, which PET-MAD had helped to choose. On a line, one of the etchant's atoms was held near points 0.2 Å apart while the rest relaxed roughly, and was then let go. Saddles were sought freely from the humps of any line that ended as asked. Of 5 starts, 5 gave the step's new bonds with no other change, and none took the etchant to another atom or bond. The path that is given came from that try.", "clusters": "A value “on a cluster” is the slab's in HSE06-D3(BJ), plus the named method's less HSE06-D3(BJ)'s on H12Cl3Ge2Si4, which is cut from each structure around the reacting atoms, with H on its 12 cut bonds. A gas is its own cluster. Those runs are the DFT code's, all-electron and scalar-relativistic, with the functionals in x2c-TZVPPall with added diffuse functions, and with no counterpoise correction. CCSD(T) is on restricted Hartree–Fock orbitals, with a frozen core and frozen natural orbitals, in x2c-TZVPPall, and MP2 adds the step to x2c-QZVPPall with diffuse functions, without extrapolating. Whatever the cluster leaves out, such as most of a molecule's binding by dispersion, stays the hybrid's. As a test of the cut, the change from r²SCAN+rVV10 to HSE06-D3(BJ) in the reaction energy differs by 0.02 eV between cluster and slab, or 1% of that value.", "zero_point_terms": "They are harmonic, from the vibrations of 9 atoms at and around the reacting bonds, with all the others held.", "warnings": "The optimiser's points go through the program's interface for dynamics, which can warn of a trajectory's energy whenever the search jumps to an unrelated structure. A real change of electronic state at a given structure shows against its single point, and is then listed as a doubt."}, "known_errors": ["For five abstractions of H from silanes and germane by H or Br atoms in the gas, whose measured activation energies are 0.03 to 0.22 eV, r²SCAN+rVV10 and HSE06-D3(BJ) gave no barrier, and CCSD(T) on r²SCAN+rVV10's paths was 67% too low, so all missed our mark. The highest step of one atom's removal didn't predict the measured activation energies of eight whole etches of Si and SiO₂, and missed our mark. Three of those, all by halogens or their atoms, had a stage for which no path to a stable product was found, and the other five were off by 0.8 eV on average (about 80%).", "In a random 44 steps with a whole barrier, a harder search from another seed moved that by a mean 0.04 eV (3%), and lowered no highest saddle by over 0.05 eV, but in two it found only a barrier 0.3 or 0.5 eV (5 or 48%) higher. Of eight with a partial or stray path, it lowered one by 1.05 eV (75% of those barriers' mean). Of 11 with no barrier, it gave a saddle in one. ", "Energies are electronic ones, extrapolated to no smearing, with no zero-point, thermal or entropy terms and no spin–orbit coupling. They hold for this slab and coverage, and the slab's size wasn't varied for this case.", "A surface that earlier steps prepared may not be in its lowest form. ", "A radical's barrier depends on the side from which it comes, and even a harder search can miss the best side. "], "doubts": ["Semilocal DFT spreads an unpaired electron too widely, which usually lowers a radical's barriers, and can remove them.", "Spin–orbit coupling is left out. It lowers a free halogen atom more than a bound one, so energies from the gas are too low, slightly for Cl and most for I.", "Some of these results are doubtful; see the notes after them."], "reacting_bonds": {"mechanism_searched": "The radical binds to the reacting Si atom, and the bond parts. An attack on the bond's other atom is another step.", "site_and_mechanism": "directly", "bonds_to_form": ["Si49–Cl83"], "bonds_to_break": ["Si49–Ge48"]}, "outcome": "One saddle was found on the path. A free etchant may well be drawn to another atom first.", "values": [{"quantity": "barrier", "definition": "The energy of the saddle less that of the adsorbed complex. The path itself starts 0.04 eV above the latter, and no barrier between those two was calculated.", "eV": {"r²SCAN+rVV10": 0.06, "CCSD(T) on a cluster": 0.07, "HSE06-D3(BJ)": 0.05, "rev-vdW-DF2": 0.07, "RPBE": 0.2, "ωB97M-V on a cluster": 0.05}, "agreement": "The slab's 3 methods with dispersion span 0.02 eV.", "zero_point_term_to_add_eV": {"r²SCAN+rVV10": 0.0}}, {"quantity": "saddle's energy from the gas", "definition": "The energy of the saddle less that of the reactants apart. It's negative where the saddle lies below the gas's level.", "eV": {"r²SCAN+rVV10": -0.32, "CCSD(T) on a cluster": -0.15, "HSE06-D3(BJ)": -0.22, "rev-vdW-DF2": -0.44, "RPBE": 0.04, "ωB97M-V on a cluster": -0.19}, "agreement": "The slab's 3 methods with dispersion agree on the sign, and span 0.22 eV, or 69% of r²SCAN+rVV10's value. RPBE, without dispersion, has the opposite sign to r²SCAN+rVV10.", "zero_point_term_to_add_eV": {"r²SCAN+rVV10": 0.01}}, {"quantity": "reverse barrier", "definition": "The energy of the saddle less that of the path's end.", "eV": {"r²SCAN+rVV10": 2.42, "CCSD(T) on a cluster": 2.41, "HSE06-D3(BJ)": 2.43, "rev-vdW-DF2": 2.16, "RPBE": 2.1, "ωB97M-V on a cluster": 2.57}, "agreement": "The slab's 3 methods with dispersion span 0.27 eV, or 11% of r²SCAN+rVV10's value.", "zero_point_term_to_add_eV": {"r²SCAN+rVV10": -0.04}}, {"quantity": "adsorption energy", "definition": "The energy of the adsorbed complex less that of the reactants apart. It's negative where the gas binds, before it reacts. Only places near the reacting sites were searched.", "eV": {"r²SCAN+rVV10": -0.38, "CCSD(T) on a cluster": -0.22, "HSE06-D3(BJ)": -0.27, "rev-vdW-DF2": -0.51, "RPBE": -0.16, "ωB97M-V on a cluster": -0.24}, "agreement": "The slab's 3 methods with dispersion agree on the sign, and span 0.24 eV, or 63% of r²SCAN+rVV10's value. RPBE, without dispersion, has the same sign as r²SCAN+rVV10.", "zero_point_term_to_add_eV": {"r²SCAN+rVV10": 0.01}}, {"quantity": "reaction energy", "definition": "The energy of the path's end less that of the reactants apart. It's negative where the step releases energy. The product is the minimum in which this path ends, and may not be the lowest.", "eV": {"r²SCAN+rVV10": -2.74, "CCSD(T) on a cluster": -2.56, "HSE06-D3(BJ)": -2.66, "rev-vdW-DF2": -2.6, "RPBE": -2.06, "ωB97M-V on a cluster": -2.75}, "agreement": "The slab's 3 methods with dispersion agree on the sign, and span 0.14 eV, or 5% of r²SCAN+rVV10's value. RPBE, without dispersion, has the same sign as r²SCAN+rVV10.", "zero_point_term_to_add_eV": {"r²SCAN+rVV10": 0.05}}], "rate_constants": {"about": "log₁₀ of rates in s⁻¹ over one saddle at one site, by harmonic transition-state theory. Each takes its method's energies, and r²SCAN+rVV10's quantum vibrations of the atoms that the zero-point terms cover, with those under 50 cm⁻¹ raised to that. The spread is that of the methods with dispersion. It isn't the whole error, since tunnelling, other paths, anharmonic motion and the other atoms' entropy are left out. None is given where a barrier is too low for the theory, or from a molecule that the method binds by under 3kT. They haven't been checked against measurements, and aren't rates of growth or etching.", "tables": [{"of": "From the adsorbed complex over the saddle. The molecule can desorb instead, so this doesn't rank gases by how readily they react.", "rates": [{"celsius": 25, "log10_per_second": {"r²SCAN+rVV10": 11.2, "CCSD(T) on a cluster": 11.0, "HSE06-D3(BJ)": 11.4, "rev-vdW-DF2": 11.0, "RPBE": 8.8, "ωB97M-V on a cluster": 11.3}, "spread_in_decades": 0.4}, {"celsius": 250, "log10_per_second": {"r²SCAN+rVV10": 11.6, "CCSD(T) on a cluster": 11.5, "HSE06-D3(BJ)": 11.7, "rev-vdW-DF2": 11.5, "RPBE": 10.2, "ωB97M-V on a cluster": 11.7}, "spread_in_decades": 0.2}, {"celsius": 600, "log10_per_second": {"r²SCAN+rVV10": 11.8, "CCSD(T) on a cluster": null, "HSE06-D3(BJ)": 11.9, "rev-vdW-DF2": 11.7, "RPBE": null, "ωB97M-V on a cluster": 11.9}}]}, {"of": "Backwards from the path's end over the saddle.", "rates": [{"celsius": 25, "log10_per_second": {"r²SCAN+rVV10": -27.4, "CCSD(T) on a cluster": -27.2, "HSE06-D3(BJ)": -27.6, "rev-vdW-DF2": -23.0, "RPBE": -22.0, "ωB97M-V on a cluster": -29.9}, "spread_in_decades": 6.9}, {"celsius": 250, "log10_per_second": {"r²SCAN+rVV10": -9.9, "CCSD(T) on a cluster": -9.8, "HSE06-D3(BJ)": -10.0, "rev-vdW-DF2": -7.4, "RPBE": -6.8, "ωB97M-V on a cluster": -11.3}, "spread_in_decades": 3.9}, {"celsius": 600, "log10_per_second": {"r²SCAN+rVV10": -0.6, "CCSD(T) on a cluster": -0.5, "HSE06-D3(BJ)": -0.7, "rev-vdW-DF2": 0.9, "RPBE": 1.3, "ωB97M-V on a cluster": -1.4}, "spread_in_decades": 2.3}]}]}, "notes": ["A separate search over sites and conformers found no product of this equation alone that lies more than 0.05 eV below this path's."], "states": {"about": "All of these are r²SCAN+rVV10's, unless a key names another method. An atom's number is its place in the cell, and a bonded neighbour is any atom within about 1.3 times the sum of the covalent radii, which at a saddle can be a mere contact. Energies count from the surface before the step, with any arriving gas far away. An imaginary wavenumber is from DFT's curvature along a direction that the optimiser's model gave, so its size is a lower limit. Bader's charges are left out where their basins were doubtful, and on a slab with covalent bonds between like atoms, where their signs can mislead. Löwdin's are on another scale, and are too positive by the electrons that their orbitals miss, as their mean shows. Atoms' moments are Hirshfeld's. A slab's gap and edges are those of the whole thin slab at its k-points, surface states and underside included, so they aren't the material's own. Those points omit Γ, so they can overstate even the slab's gap, and serve only to compare states. The dipole is the whole cell's, and is positive where its positive end is on top.", "in_order": [{"state": "the surface before the step", "is": "a minimum", "lengths_Å": {"Si49–Ge48": 2.45}, "bonded_neighbours_Å": {"Ge48": "Si36 2.38, Si56 2.41, Si49 2.45, Si33 2.47", "Si49": "Cl73 2.04, Cl81 2.12, Ge41 2.37, Ge48 2.45"}, "loewdin_charges_e": {"Ge48": -0.11, "Si49": 0.68, "mean of all atoms": 0.04}, "gap_eV": {"r²SCAN+rVV10": 1.59, "HSE06-D3(BJ)": 2.03}, "band_edges_from_the_vacuum_eV": {"r²SCAN+rVV10": {"highest_filled": -6.12, "lowest_empty": -4.53}, "HSE06-D3(BJ)": {"highest_filled": -6.45, "lowest_empty": -4.42}}, "dipole_e_Å": -0.62}, {"state": "the arriving gas", "is": "an atom of Cl", "bonded_neighbours_Å": {"Cl83": "none"}, "loewdin_charges_e": {"Cl83": 0.01, "mean of all atoms": 0.01}, "moments_muB": {"molecule": 1.0, "Cl83": 1.0}}, {"state": "the adsorbed complex", "is": "a minimum off the path, the lowest that was found with the gas whole, which may lie at another site", "energy_eV": -0.38, "lengths_Å": {"Cl83–Cl74": 2.83, "Cl83–Cl75": 3.42}, "bonded_neighbours_Å": {"Cl74": "Si50 2.07", "Cl75": "Si51 2.05", "Cl83": "none"}, "loewdin_charges_e": {"Cl74": -0.1, "Cl75": -0.17, "Cl83": -0.22, "mean of all atoms": 0.04}, "moments_muB": {"cell": 1.0, "Cl83": 0.72, "Cl74": 0.12}, "gap_eV": {"r²SCAN+rVV10": 0.24, "HSE06-D3(BJ)": 0.68}, "dipole_e_Å": -0.96}, {"state": "the path's start", "is": "a minimum", "energy_eV": -0.34, "lengths_Å": {"Si49–Cl83": 4.66, "Si49–Ge48": 2.45}}, {"state": "the saddle", "is": "a saddle", "energy_eV": -0.32, "lengths_Å": {"Si49–Cl83": 3.87, "Si49–Ge48": 2.46}, "angles_deg": {"Ge48–Si49–Cl83": 86}, "imaginary_wavenumber_per_cm": 16, "bonded_neighbours_Å": {"Ge48": "Si56 2.41, Si36 2.41, Si49 2.46, Si33 2.47", "Si49": "Cl73 2.02, Cl81 2.08, Ge41 2.34, Ge48 2.46", "Cl83": "none"}, "loewdin_charges_e": {"Ge48": -0.1, "Si49": 0.68, "Cl83": -0.24, "mean of all atoms": 0.04}, "moments_muB": {"cell": 1.0, "Cl83": 0.69, "Cl80": 0.15}, "gap_eV": {"r²SCAN+rVV10": 0.23, "HSE06-D3(BJ)": 0.7}, "dipole_e_Å": -0.91}, {"state": "the path's end", "is": "a minimum", "energy_eV": -2.74, "lengths_Å": {"Si49–Cl83": 2.04, "Si49–Ge48": 3.98}, "bonded_neighbours_Å": {"Ge48": "Si33 2.36, Si56 2.36, Si36 2.37", "Si49": "Cl73 2.04, Cl83 2.04, Cl81 2.05, Ge41 2.43", "Cl83": "Si49 2.04"}, "loewdin_charges_e": {"Ge48": -0.08, "Si49": 0.89, "Cl83": -0.16, "mean of all atoms": 0.04}, "moments_muB": {"cell": 1.0, "Ge48": 0.47}, "gap_eV": {"r²SCAN+rVV10": 0.8, "HSE06-D3(BJ)": 1.16}, "dipole_e_Å": -0.61}]}, "structures": {"about": "Positions in Å of the reacting groups and the atoms that hold them, with the vacuum along +z. The minima and saddles are r²SCAN+rVV10's. The slab is periodic in its plane, so two bonded atoms may be printed a cell apart.", "the path's start": "Si33 0.04 5.41 12.53; Si36 2.81 2.67 12.28; Ge41 4.08 6.96 13.74; Ge48 1.58 3.99 13.83; Si49 2.92 5.51 15.22; Si56 0.59 2.13 14.98; Cl73 1.36 5.93 16.46; Cl81 4.50 5.52 16.60; Cl83 1.57 3.24 19.06", "the saddle": "Si33 0.03 5.42 12.55; Si36 2.81 2.69 12.37; Ge41 4.18 6.91 13.59; Ge48 1.55 4.03 13.93; Si49 3.01 5.60 15.14; Si56 0.56 2.12 15.00; Cl73 1.67 6.81 16.06; Cl81 4.47 5.46 16.62; Cl83 1.33 4.29 18.37", "the path's end": "Si33 -0.03 5.47 12.38; Si36 2.76 2.71 12.22; Ge41 4.14 6.82 13.99; Ge48 1.38 4.03 13.62; Si49 3.16 6.50 16.19; Si56 0.46 2.26 14.89; Cl73 2.84 8.48 16.56; Cl81 4.34 5.93 17.76; Cl83 1.33 5.61 16.42"}, "notes_on_the_results": {"doubts": ["The layer is crowded, with a Cl of the reacting atom 2.94 Å from another atom's, and the energies include that strain or its relief.", "A lower electronic state turned up at the path's end, and was relaxed there. The path itself was followed in a higher one.", "At the saddle none of the step's own bonds is clearly forming or breaking: each is either well beyond a bond's length or little changed by the unstable mode, in which Cl83 moves most. So it's either a very loose saddle or that of another motion on the way, such as a group's turning. Values that rest on it are this path's, and a better path may lie lower."]}, "run_times": ["r²SCAN+rVV10 relaxation, with the learned potential PET-MAD choosing the steps, 12 runs (80 to 83 atoms): 26 to 1,421 s each on 16 vCPUs (AMD EPYC, Intel Xeon).", "r²SCAN+rVV10 single point, with a search for lower electronic states, 18 runs (80 to 83 atoms): 52 to 359 s each on 16 vCPUs (AMD EPYC, Intel Xeon).", "search for the lowest product with the learned potential PET-MAD and D3(BJ), 2 runs (82 to 83 atoms): 149 to 159 s each on 16 vCPUs (AMD EPYC, Intel Xeon).", "r²SCAN+rVV10 relaxation of a molecule in the DFT code, with the learned potential PET-MAD choosing the steps, 2 runs (1 to 2 atoms): 10 to 75 s each on 8 vCPUs (AMD EPYC).", "r²SCAN+rVV10 single point of a molecule in the DFT code, with a search for lower electronic states, 2 runs (1 to 2 atoms): 13 to 127 s each on 8 vCPUs (AMD EPYC).", "relaxations with the learned potential PET-MAD and D3(BJ) (82 atoms): 121 s on 8 vCPUs (AMD EPYC).", "search for the step's paths with the learned potential PET-MAD and D3(BJ) (83 atoms): 1,244 s on 16 vCPUs (Intel Xeon).", "starts for a second search with the learned potential PET-MAD and D3(BJ) (83 atoms): 279 s on 8 vCPUs (AMD EPYC).", "searches for saddles and their ends with a learned potential, and not DFT (83 atoms): 122 s on one shared H100.", "r²SCAN+rVV10 search for saddles and their ends in the DFT code, with the learned potential PET-MAD choosing the steps (83 atoms): 2,077 s on 16 vCPUs (AMD EPYC).", "first guesses at the step's saddles with the learned potential PET-MAD and D3(BJ) (83 atoms): 260 s on 16 vCPUs (AMD EPYC).", "relaxations with a learned potential, and not DFT (83 atoms): 15 s on one shared H100.", "checks of the proposed structures with the learned potential PET-MAD and D3(BJ) (83 atoms): 18 s on 8 vCPUs (AMD EPYC).", "rev-vdW-DF2 single point of a molecule in the DFT code, with a search for lower electronic states (1 atoms): 102 s on 8 vCPUs (AMD EPYC).", "RPBE single point of a molecule in the DFT code, with a search for lower electronic states (1 atoms): 35 s on 8 vCPUs (AMD EPYC).", "HSE06-D3(BJ) single point of a molecule in the DFT code, with a search for lower electronic states (1 atoms): 33 s on 8 vCPUs (AMD EPYC).", "rev-vdW-DF2 single point, with a search for lower electronic states, 2 runs (82 to 83 atoms): 55 to 86 s each on 16 vCPUs (AMD EPYC, Intel Xeon).", "RPBE single point, with a search for lower electronic states, 2 runs (82 to 83 atoms): 52 to 57 s each on 16 vCPUs (AMD EPYC).", "HSE06-D3(BJ) single point, with a search for lower electronic states, 2 runs (82 to 83 atoms): 13 to 17 s each on one H200.", "rev-vdW-DF2 single points on 3 structures in the DFT code, with a search for lower electronic states, 2 runs (83 atoms): 191 to 318 s each on 16 vCPUs (AMD EPYC, Intel Xeon).", "RPBE single points on 3 structures in the DFT code, with a search for lower electronic states, 2 runs (83 atoms): 272 to 308 s each on 16 vCPUs (AMD EPYC, Intel Xeon).", "HSE06-D3(BJ) single points on 3 structures in the DFT code, with a search for lower electronic states (83 atoms): 43 s on one H200.", "r²SCAN+rVV10 force constants by finite differences in the DFT code, 7 runs (82 to 83 atoms): 782 to 1,462 s each on 16 vCPUs (AMD EPYC, Intel Xeon).", "r²SCAN+rVV10 force constants by finite differences in the DFT code (1 atoms): 80 s on 8 vCPUs (AMD EPYC).", "search for open lines to the bond with the learned potential PET-MAD and D3(BJ) (83 atoms): 743 s on 16 vCPUs (AMD EPYC).", "r²SCAN+rVV10 search for a direct attack in the DFT code, with the learned potential PET-MAD choosing the steps, 5 runs (83 atoms): 2,022 to 7,157 s each on 16 vCPUs (AMD EPYC, Intel Xeon).", "search for an intact product with the learned potential PET-MAD and D3(BJ) (83 atoms): 317 s on 16 vCPUs (AMD EPYC).", "HSE06-D3(BJ) single points on 3 structures in the DFT code, with a search for lower electronic states (83 atoms): 1,591 s on 16 vCPUs (Intel Xeon).", "single points of a molecule or a capped cluster in HSE06-D3(BJ), ωB97M-V, r²SCAN+rVV10, in a triple-zeta basis, in the DFT code, 5 runs (1 to 21 atoms): 4 to 413 s each on 8 vCPUs (AMD EPYC, Intel Xeon).", "CCSD(T) of a molecule or a capped cluster in a triple-zeta basis, with MP2 in a quadruple-zeta one, in the DFT code, 4 runs (20 to 21 atoms): 45 to 1,269 s each on 32 vCPUs (AMD EPYC, AMD EPYC 9755, Intel Xeon).", "CCSD(T) of a molecule or a capped cluster in a triple-zeta basis, with MP2 in a quadruple-zeta one, in the DFT code (1 atoms): 3 s on 8 vCPUs (AMD EPYC)."]}